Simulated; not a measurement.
{"formula": "Na8OI3Br3", "space_group": "R-3m", "property": "electric field gradients and quadrupole couplings", "method": {"name": "r²SCAN+rVV10", "program": "dft", "known_error": "In our tests on 74 crystals, 83 quadrupole couplings of various elements lay typically 10% from the measured ones, and within 25% four times in five, though small ones can be far off."}, "notes": ["The gradients are for atoms at rest. Vzz is the tensor's principal value of largest size. A coupling is the size of eQVzz/h, for the isotope's tabulated quadrupole moment Q (Stone, IAEA, INDC(NDS)-0833, 2021). A site's number counts its element's sites in the structure's order.", "Spin–orbit coupling is left out, which can move the gradients at and beside I. In our tests it moved some heavy elements' by next to nothing, and Bi's in Bi₂Se₃ by over half.", "The remaining notes are on the crystal's structure and ground state.", "The gap in r²SCAN+rVV10 is typically 20 to 30% too narrow, by our tests."], "values": {"sites": {"Na1": {"Vzz_1e21_V_per_m2": -0.058, "asymmetry": 0.0, "isotope": "23Na", "quadrupole_coupling_size_MHz": 0.145, "highest_NQR_line_MHz": 0.073}, "Na2": {"Vzz_1e21_V_per_m2": -1.3, "asymmetry": 0.06, "isotope": "23Na", "quadrupole_coupling_size_MHz": 3.27, "highest_NQR_line_MHz": 1.63}, "O": {"Vzz_1e21_V_per_m2": -0.46, "asymmetry": 0.0, "isotope": "17O", "quadrupole_coupling_size_MHz": 0.282, "highest_NQR_line_MHz": 0.085}, "I": {"Vzz_1e21_V_per_m2": 9.65, "asymmetry": 0.36, "isotope": "127I", "quadrupole_coupling_size_MHz": 161, "highest_NQR_line_MHz": 47.0}, "Br": {"Vzz_1e21_V_per_m2": 4.44, "asymmetry": 0.64, "Vzz_axis": "at right angles to c", "isotope": "79Br", "quadrupole_coupling_size_MHz": 33.2, "highest_NQR_line_MHz": 17.7}}}, "structure": {"cell": {"a": 8.428, "c": 21.363}, "sites": [["Na", "6c", 0, 0, 0.2577], ["Na", "18h", 0.1306, 0.8694, 0.0608], ["O", "3a", 0, 0, 0], ["I", "9d", 0.5, 0, 0.5], ["Br", "9e", 0.5, 0, 0]], "relaxed_in": "r²SCAN+rVV10", "starting_structure": "a calculated one from the Alexandria database"}, "ground_state": {"method": "r²SCAN+rVV10", "program": "dft", "energy_above_hull_meV_per_atom": 54, "magnetic_order": "none"}, "notes_on_the_results": {"notes": ["By Löwdin's projections, Br's p orbital along the axis of Vzz holds 1.90 electrons, and the two across it 1.93 each on average. These counts move charge from anions to cations, so they compare only between sites with like neighbours, and to about 0.03 electron. In our tests an imbalance of under 0.2 electron followed the gradient poorly."]}, "run_times": {"this_property": ["r²SCAN+rVV10 single point with electric field gradients (15 atoms, 108 k-points): 38 s on 4 vCPUs (Intel Xeon).", "r²SCAN+rVV10 single point (15 atoms, 108 k-points): 51 s on 4 vCPUs (Intel Xeon).", "Together these used 5.9 vCPU-minutes."]}}